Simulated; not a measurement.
{"subject": "Diffusion of one Ge adatom on Ta(110)", "series": ["Adatoms on Ta(110), in which the adatom changes", "Ge adatoms on metals' bcc (110) faces, in which the substrate's metal changes"], "substrate": "The cell has Ta₆₄ and one adatom, in 11.41 × 11.41 Å at 109°, and is 22.5 Å high. It was cut from the bcc crystal (a = 3.294 Å in r²SCAN+rVV10), with close-packed rows along x, and its lowest 32 atoms are held. The clean slab was relaxed in each semilocal method, also from one random shake, which found nothing lower by over 0.02 eV. No other reconstruction was tried, whatever the real face does.", "method": {"r²SCAN+rVV10": "Plane-wave PAW in the DFT code, with a cutoff of 450 eV (the middle of a smooth one), 3 × 3 k-points centred on Γ, Gaussian smearing of 0.15 eV extrapolated to zero, and a dipole correction. Sites and saddles were run without spin, unless a test of each found a lower magnetic state. Each site and saddle is converged to 0.03 eV/Å on DFT's own forces, and each saddle's DFT curvature along its path is negative or nearly zero, unless a doubt says otherwise. Forces had an SCF tolerance of 1e-6 eV an atom, which is looser than the default. Each energy had the default, and the program's search for lower electronic states.", "PBEsol": "Converged in the same way at its own lattice constant (-0.4%), with a cutoff of 420 eV. Its points began at r²SCAN+rVV10's, and it had no search of its own for other sites or paths.", "RPBE": "Converged in the same way at its own lattice constant (+1.4%), with a cutoff of 420 eV. Its points began at r²SCAN+rVV10's, and it had no search of its own for other sites or paths.", "search": "The learned potential PET-MAD-S v1.6.0, corrected to this case's 12 r²SCAN+rVV10 points, proposed the structures. From 6 unlike places it found 1 site and traced 2 paths between sites, and 1 exchange with one surface atom, of which DFT followed the lowest if it came within about 0.6 eV of the hops. Every energy here is DFT's, but which sites a saddle joins, and the stability of each point in other directions, rest on that corrected potential. An exchange that DFT didn't follow can still end far below the adatom's lowest site.", "left_out": "The energies have no zero-point or thermal part, and no spin–orbit coupling. The cell is neutral, and the surface has no defects but those named."}, "known_errors": ["Against 87 measured barriers on flat faces, mostly of metals, r²SCAN+rVV10's median error is 26% (0.08 eV), more often too high than too low, which misses our mark of 20%. Between cases that share an adatom or a substrate and differ by over 0.1 eV, it has the right order in 169 of 186 pairs, with a mean error of 47% of the mean difference. The measurements have errors too, and those of different laboratories sometimes differ severalfold. On the 67 that all three have, the median errors are 25% in r²SCAN+rVV10, 26% in PBEsol and 19% in RPBE.", "Against 26 measured adsorption energies of metal atoms, nearly all on metals, r²SCAN+rVV10's median error is 26% (0.53 eV; always guessing the measured median gives 15%), and it binds too strongly in 21. That misses our mark of 10%.", "A harder search from other starts, begun on another potential, was made for 24 random cases of this sort. It changed none of 31 barriers by over 0.03 eV, and 2 more had a value in only one of the searches. Rearranged structures are only met by chance, and it met one over 0.1 eV below the usual search's lowest in 1 of those cases. In one its lowest site was 1.6 eV (20%) higher.", "In 15 random cases on flat metals, two more layers with a finer k-mesh and more vacuum changed barriers by a mean of 0.01 eV (2% of their mean size) and at most 0.03 eV, and adsorption energies by a mean of 0.04 eV (1% or less of their mean size) and at most 0.14 eV. In 1 case the larger cell gave no barrier. In one more the two cells' lowest sites were unlike structures, 2.8 eV apart.", "In 11 random cases on flat metals, a wider cell changed barriers by a mean of 0.01 eV (3% of their mean size) and at most 0.07 eV, and adsorption energies by a mean of 0.04 eV (1% of their mean size) and at most 0.11 eV. In one more the two cells' lowest sites were unlike structures, 1.1 eV apart."], "meanings": "An adsorption energy is from the clean slab and the free atom, and is negative where the atom binds. A barrier for hopping is the highest saddle on the lowest route that was found from the adatom's lowest site to a copy of it, less that site's energy. A structure counts as rearranged, and not as a site, if an atom of the slab has left its place, or if the adatom lies over 2 Å below where it would touch the slab from above (by covalent radii).", "energies_eV": {"barrier for hopping, in the easiest direction": {"r²SCAN+rVV10": 0.664, "PBEsol": 0.606, "RPBE": 0.566}, "adsorption energy": {"r²SCAN+rVV10": -5.197, "PBEsol": -5.152, "RPBE": -4.344}}, "agreement_between_methods": ["The barrier for hopping spans 0.098 eV among these 3 methods, or 16% of their mean size.", "The adsorption energy spans 0.853 eV among these 3 methods, or 17% of their mean size.", "They agree on the sign of each energy that more than one of them gives."], "rates_per_second": {"about": "At 25, 100, 250 and 400 °C, for crossing one copy of that saddle from the site that its barrier counts from, by transition-state theory with no tunnelling or recrossing. Every method takes r²SCAN+rVV10's prefactors, which treat the adatom alone, on a held slab, as a quantum harmonic oscillator. The prefactors haven't been checked against measurements, and an error of 0.1 eV in a barrier changes a rate 49-fold at 25 °C and 5.6-fold at 400 °C.", "hopping, in the easiest direction": {"prefactor": "4.4e12, 4.4e12, 4.4e12, 4.3e12 (from vibrations of 3.3, 5.6 and 5.8 THz at the site, and 4.5 and 5.4 THz across the saddle)", "r²SCAN+rVV10": "2.7e1, 4.7e3, 1.7e6, 4.6e7", "PBEsol": "2.5e2, 2.9e4, 6.3e6, 1.3e8", "RPBE": "1.2e3, 1.0e5, 1.5e7, 2.5e8", "fastest_over_slowest": "45, 21, 8.8, 5.4"}}, "routes_in_r²SCAN+rVV10": {"barrier for hopping, in the easiest direction": "Routes of this height span the whole plane. On the corrected potential one of them has 1 move, of 2.9 Å, and advances by (-2.9, 0.0) Å."}, "sites_and_saddles_in_r²SCAN+rVV10": {"lowest site": {"place": "a long bridge (the lattice's own site)", "nearest_neighbours_A": "2 Ta at 2.51, 2 Ta at 2.81", "height_over_the_clean_slab's_outermost_atom_A": 1.63, "most_displaced_atom_of_the_slab": "Ta, by 0.26 Å", "adatom's_Bader_charge_e": -0.85, "adatom's_Hirshfeld_moment_muB": 0.0, "change_in_the_work_function_eV": -0.03, "atoms_around_the_adatom_A": "Ge 0.00 0.00 0.00; Ta -1.10 -1.56 -1.64; Ta 1.10 1.56 -1.64; Ta 1.92 -1.36 -1.53; Ta -1.92 1.36 -1.53; Ta 0.00 0.00 -3.82"}, "saddle of the hop": {"energy_over_the_lowest_site_eV": 0.664, "place": "a short bridge", "nearest_neighbours_A": "2 Ta at 2.53", "height_over_the_clean_slab's_outermost_atom_A": 1.91, "most_displaced_atom_of_the_slab": "Ta, by 0.20 Å", "adatom's_Bader_charge_e": -0.67, "adatom's_Hirshfeld_moment_muB": 0.0, "change_in_the_work_function_eV": -0.03, "adatom's_rough_share_of_the_motion_along_the_path": 0.94, "atoms_around_the_adatom_A": "Ge 0.00 0.00 0.00; Ta -1.62 0.00 -1.95; Ta 1.62 0.00 -1.95; Ta -0.44 -2.59 -1.80; Ta 0.44 2.60 -1.80; Ta 2.41 -2.73 -1.88; Ta -2.41 2.74 -1.88"}}, "clean_surface": {"work_function_eV": {"r²SCAN+rVV10": 4.99, "PBEsol": 4.88, "RPBE": 4.65}, "top_layer's_d_band_centre_from_the_Fermi_level_eV": {"r²SCAN+rVV10": {"Ta": 1.23}}}, "free_atom": {"moment_muB": {"r²SCAN+rVV10": 2.0, "PBEsol": 2.0, "RPBE": 2.0}}, "run_times": ["r²SCAN+rVV10 relaxation of a bulk metal in the DFT code (1 atoms): 12 s on 8 vCPUs (AMD EPYC).", "r²SCAN+rVV10 relaxation of a clean slab (64 atoms): 846 s on 16 vCPUs (AMD EPYC).", "search for sites and paths on the learned potential PET-MAD-S v1.6.0 (65 atoms): 107 s on 8 vCPUs (AMD EPYC).", "r²SCAN+rVV10 single points that steer the search in the DFT code, 2 runs (65 atoms): 155 to 767 s each on 16 vCPUs (AMD EPYC 9755, Intel Xeon).", "search for sites and paths on the learned potential PET-MAD-S v1.6.0, corrected to the DFT points so far, 3 runs (65 atoms): 193 to 426 s each on 8 vCPUs (AMD EPYC, Intel Xeon).", "r²SCAN+rVV10 points that settle a minimum, and its search for lower states, in the DFT code (65 atoms): 2,579 s on 16 vCPUs (Intel Xeon).", "r²SCAN+rVV10 points that settle a saddle, and its search for lower states, in the DFT code (65 atoms): 2,702 s on 16 vCPUs (Intel Xeon).", "r²SCAN+rVV10 single point of a clean slab, with the search for lower states, in the DFT code (64 atoms): 767 s on 16 vCPUs (AMD EPYC).", "r²SCAN+rVV10 states of a free atom in the DFT code (1 atoms): 199 s on 8 vCPUs (Intel Xeon).", "r²SCAN+rVV10 single points for the adatom's vibrations in the DFT code, 2 runs (65 atoms): 398 to 462 s each on 16 vCPUs (AMD EPYC).", "PBEsol relaxation of a bulk metal in the DFT code (1 atoms): 8 s on 8 vCPUs (AMD EPYC).", "PBEsol relaxation of a clean slab, 2 runs (64 atoms): 30 to 420 s each on 16 vCPUs (AMD EPYC).", "PBEsol single point of a clean slab, with the search for lower states, in the DFT code (64 atoms): 391 s on 16 vCPUs (AMD EPYC).", "PBEsol states of a free atom in the DFT code (1 atoms): 44 s on 8 vCPUs (Intel Xeon).", "PBEsol points that settle a minimum, and its search for lower states, in the DFT code (65 atoms): 588 s on 16 vCPUs (Intel Xeon).", "PBEsol points that settle a saddle, and its search for lower states, in the DFT code (65 atoms): 710 s on 16 vCPUs (AMD EPYC).", "RPBE relaxation of a bulk metal in the DFT code (1 atoms): 9 s on 8 vCPUs (AMD EPYC).", "RPBE relaxation of a clean slab, 2 runs (64 atoms): 38 to 529 s each on 16 vCPUs (AMD EPYC).", "RPBE single point of a clean slab, with the search for lower states, in the DFT code (64 atoms): 413 s on 16 vCPUs (AMD EPYC).", "RPBE states of a free atom in the DFT code (1 atoms): 73 s on 8 vCPUs (AMD EPYC 9755).", "RPBE points that settle a minimum, and its search for lower states, in the DFT code (65 atoms): 577 s on 16 vCPUs (AMD EPYC).", "RPBE points that settle a saddle, and its search for lower states, in the DFT code (65 atoms): 1,143 s on 16 vCPUs (Intel Xeon)."]}